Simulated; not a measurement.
{"formula": "YIr2O6", "space_group": "P-31m", "property": "Mössbauer parameters", "of": {"nucleus": "193Ir"}, "method": {"name": "r²SCAN", "program": "dft", "known_error": "These runs use the DFT code's usual PAW data, as the ground state did."}, "notes": ["The hyperfine field rests on the calculated magnetic order, leaves out its orbital and dipolar parts, which can be as large, and isn't given as a value. It has hardly been tested at this nucleus, and may be several times off.", "Spin–orbit coupling is left out, which can move the gradients at and beside Ir. In our tests it moved some heavy elements' by next to nothing, and Bi's in Bi₂Se₃ by over half.", "The gradients are those of the magnetic state, whose order, uneven filling of the orbitals or slight distortion can give a site a gradient or an asymmetry that the structure's symmetry forbids.", "The gradient at Ir depends on how its open d shell is filled, which spin–orbit coupling, left out here, can change. In our tests on four salts of Fe with nearly degenerate d orbitals, the splittings were mostly 1.6 to 3 times too large.", "The remaining notes are on the crystal's structure and ground state.", "The magnetic orders were compared without spin–orbit coupling, which is strong on Ir, and can change which is lowest.", "r²SCAN can choose the wrong magnetic order, or give one to a crystal that really has none."], "caution": "The crystal's structure or ground state is in some doubt; see the notes after the results.", "structure": {"cell": {"a": 5.205, "c": 4.779}, "sites": [["Y", "1a", 0, 0, 0], ["Ir", "2d", "1/3", "2/3", 0.5], ["O", "6k", 0.3583, 0, 0.2785]], "relaxed_in": "r²SCAN", "starting_structure": "a calculated one from the Alexandria database"}, "values": {"sites": {"Ir": {"isomer_shift_mm_per_s": -0.57, "quadrupole_splitting_mm_per_s": 0.85, "Vzz_1e21_V_per_m2": 5.53, "asymmetry": 0, "Vzz_axis": "along c", "contact_hyperfine_field_T": null}}}, "ground_state": {"method": "r²SCAN", "program": "dft", "energy_above_hull_meV_per_atom": 70, "magnetic_order": "antiferromagnetic"}, "notes_on_the_results": {"notes": ["The parameters are for atoms at rest. Velocities are for the γ ray of 73 keV. The splitting has the sign of eQVzz, for the ground level's tabulated quadrupole moment Q of +751 mb (Stone, IAEA, INDC(NDS)-0833, 2021).", "At Ir the calculation gives a contact hyperfine field of size 24.2 T.", "By Löwdin's projections in the DFT code, Ir's d orbitals hold 6.91 electrons, and dxy + dx²−y² − (dxz + dyz)/2 − dz² is −0.06, with z along the axis of Vzz. These counts move charge from anions to cations, so they compare only between sites with like neighbours, and to about 0.03 electron. A positive imbalance makes Vzz more positive, but uneven p orbitals, which aren't counted, often outweigh it.", "The isomer shift is against Ir metal, from the density at the nucleus by a straight line that is fitted to the measured shifts of 7 sites. So few sites make the known error itself unsure, and five of them are complex ions, which we calculated in salts of our own choice.", "The remaining notes are on the crystal's structure and ground state.", "Without a U, the gap in r²SCAN of a compound with moments on an open d shell can be several times too narrow."]}, "run_times": {"this_property": ["r²SCAN single point with electric field gradients (18 atoms, 600 k-points, spin-polarised): 1.8 min on 4 vCPUs (Intel Xeon).", "r²SCAN single point (18 atoms, 600 k-points, spin-polarised): 24 s on 16 vCPUs (AMD EPYC).", "Together these used 13 vCPU-minutes."]}}